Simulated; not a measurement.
{"formula": "Cs2TcBr6", "space_group": "Fm-3m", "property": "refractive index and optical absorption", "method": {"name": "r²SCAN+rVV10 by independent particles, moved to HSE06's gap, without excitons, local fields, phonons or spin–orbit coupling", "program": "dft", "known_error": "We have no test on magnets, and in our tests on 54 other crystals with direct gaps over 1.2 eV, it missed the refractive index measured below the gap by 3% on average."}, "notes": ["In a magnet one shift for all transitions is crude, and those within an ion's own shell, which colour many such crystals, are missing. Its magnetic order, with its orbitals, has less symmetry than the given structure, and so adds to any difference between polarisations. Domains, or warmth, would average that part out.", "The onsets share the error of HSE06's gap. In our one test on a magnet of a 4d or 5d metal HSE06's gap was about 2 eV wider than the measured one, and in 44 magnetic insulators of 3d metals it missed by 0.7 eV on average.", "The remaining notes are on the crystal's structure and ground state.", "Without a U, the gap in r²SCAN+rVV10 of a compound with moments on an open d shell can be several times too narrow.", "r²SCAN+rVV10 can choose the wrong magnetic order, or give one to a crystal that really has none."], "caution": "Some of these results are doubtful; see the notes after them.", "values": {"refractive_index_at_long_wavelengths": 2.04, "electronic_permittivity": 4.15, "refractive_index_at_589_nm": 2.17, "abbe_number": null, "onset_of_direct_absorption_at_1_per_μm_eV": 2.99, "onset_above_band_gap_eV": 0.26, "onset_of_direct_absorption_at_10_per_μm_eV": 3.04, "direct_absorption_at_589_nm_per_μm": 0, "efficiency_of_an_ideal_solar_cell_0.5_μm_thick_by_direct_absorption_percent": 5.0}, "structure": {"cell": {"a": 10.627}, "sites": [["Cs", "8c", 0.25, 0.25, 0.25], ["Tc", "4a", 0, 0, 0], ["Br", "24e", 0.2377, 0, 0]], "relaxed_in": "r²SCAN+rVV10", "starting_structure": "a calculated one, made by putting other elements into a structure from the Materials Project or the Crystallography Open Database and relaxing it with the learned potential PET-OMat"}, "ground_state": {"method": "r²SCAN+rVV10", "program": "dft", "energy_above_hull_meV_per_atom": 0, "magnetic_order": "antiferromagnetic"}, "notes_on_the_results": {"notes": ["Every transition is moved up by 0.82 eV, which makes the least direct gap 2.73 eV, as in HSE06. That is also its band gap.", "The transition across r²SCAN+rVV10's least direct gap is forbidden or nearly so: its Kane energy 2|p|²/m is under 0.01 eV. The first transition at that point whose mean Kane energy is 1 eV or more lies 0.52 eV higher.", "The polarisations' onsets lie close together: their spread, from where one reaches 1 per μm to where all do, is 0.01 eV.", "Up to 10 eV, the mean ε₂, smoothed by 0.1 eV, has 6 peaks, of which the lowest in energy and the most prominent are 3.2 at 3.4 eV, 4.3 at 4.1 eV, 4.0 at 5.8 eV and 2.7 at 6.5 eV.", "The mean index rises by 0.1473 from 656 to 486 nm, for an Abbe number of 8.0, which doesn't count, since the crystal absorbs at or near those wavelengths.", "Sunlight (AM1.5G) offers 3.7 mA/cm² above the band gap of 2.73 eV, of which a film 500 nm thick on a mirror, with no reflection at its front, absorbs 2.2. With only the radiative loss of a perfect absorber with that gap, a film's efficiency would be 5.0%.", "The order of its spins splits polarisations that the given structure makes alike, so the spread of the onsets is unsure, and the birefringence may owe something to that order."]}, "run_times": {"this_property": ["HSE06 single point with band energies (18 atoms, 18 k-points, bands at 5 k-points, spin-polarised): 65 s on 16 vCPUs (Intel Xeon).", "r²SCAN+rVV10 single point with independent-particle optics (18 atoms, 64 k-points, 188 bands, k·p interpolation between the k-points, spin-polarised): 1.8 min on 16 vCPUs (Intel Xeon).", "r²SCAN+rVV10 single point with independent-particle optics (18 atoms, 64 k-points, 1 k-point for the optics, 46 empty bands, spin-polarised): 65 s on 16 vCPUs (Intel Xeon).", "Together these used 64 vCPU-minutes."]}}